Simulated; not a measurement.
{"formula": "TaCrFe4", "space_group": "P-3m1", "property": "relaxed structure and formation energy", "method": {"name": "r²SCAN", "program": "dft", "known_error": "On magnetic metals in our tests, it missed measured formation enthalpies by 0.08 eV per atom and volumes by 2% on average. Its competing phases and elements may have used any of our builds. Put on one zero, their energies agreed within 0.13 meV per atom in nine of ten, but about one magnetic run in fifty ended in another state."}, "notes": ["A learned potential took the relaxation's first steps, and DFT finished it. No distortion of lower symmetry was looked for, except any that an order of spins or orbitals brings, so the crystal may be unstable against one.", "The values with spin–orbit coupling rest on a further run, with no atom moved and the spins started along c. All the others leave it out.", "The hull is built from a list of measured and predicted phases of these elements, in the same method. Most of those were relaxed by a learned potential and then loosely by DFT, which in a few left the potential's cell as it was.", "In our tests the cohesive energies of 22 transition metals missed by 0.4 eV per atom on average, and a compound carries its elements' errors in proportion.", "The states at the Fermi level are averaged over about 0.1 eV.", "A label such as Fe1 counts that element's sites, in the structure's order.", "The formation energy is relative to bcc Ta, antiferromagnetic bcc Cr and ferromagnetic bcc Fe.", "Our list of phases has no other structure of this formula, so none was compared.", "r²SCAN puts the magnetic metals Cr, Fe and Co too low in energy beside many of their compounds, so one that has been made can seem unstable, most of all where that element is among its competing phases. In our tests, the formation energies of CoSb, Co₂P, Zr₂Co, HfCo₂, FeGe, FeSi and Cr₃Si lay about 0.1 to 0.2 eV per atom above measured ones, but those of Pt's alloys with Cr or Fe (CrPt₃, FePt, FePt₃ and Fe₃Pt) lay about as far below.", "r²SCAN can give a metal moments that are too large, or that the real one lacks, and can choose the wrong order."], "values": {"formation_energy_eV_per_atom": 0.081, "energy_above_hull_meV_per_atom": 124, "cohesive_energy_eV_per_atom": 4.94, "band_gap_eV": 0.0, "states_at_fermi_level_per_eV_per_atom": 0.81, "unenhanced_sommerfeld_coefficient_mJ_per_K2_per_mol_of_atoms": 1.92, "density_g_per_cm3": 9.57, "volume_Å3_per_atom": 13.2, "magnetic_order": "ferrimagnetic", "kind_of_order_is_decided_in_this_method": true, "net_moment_μB_per_formula_unit": 5.35, "formation_energy_with_spin_orbit_eV_per_atom": 0.078, "band_gap_with_spin_orbit_eV": 0.0, "states_at_fermi_level_with_spin_orbit_per_eV_per_atom": 0.82, "dimensions_of_bonding": 3, "is_polar": false, "nearest_neighbours_Å": {"Fe–Fe": 2.38, "Cr–Fe": 2.77, "Ta–Fe": 2.81}, "neighbours": {"Ta": "12 Fe (3 at 2.81, 3 at 2.83 and 6 at 2.84 Å), 3 Ta at 2.95 Å and 1 Cr at 2.98 Å", "Cr": "12 Fe (3 at 2.77, 3 at 2.83 and 6 at 2.84 Å), 3 Cr at 2.93 Å and 1 Ta at 2.98 Å", "Fe1": "6 Fe at 2.42 Å and 6 Ta at 2.83 Å [icosahedron]", "Fe2": "6 Fe at 2.41 Å and 6 Cr at 2.83 Å [icosahedron]", "Fe3": "6 Fe at 2.38 to 2.45 Å, 3 Cr (1 at 2.77 and 2 at 2.84 Å) and 3 Ta (1 at 2.81 and 2 at 2.84 Å) [icosahedron]"}, "lowest_mixture_of_other_formulas": [{"formula": "TaFe5", "space_group": "F-43m", "share_of_atoms": 0.667, "formation_energy_eV_per_atom": -0.043, "structure_is_from": "Alexandria"}, {"formula": "TaFe2", "space_group": "P6_3/mmc", "share_of_atoms": 0.167, "formation_energy_eV_per_atom": -0.083, "structure_is_from": "the Materials Project"}, {"formula": "Cr", "share_of_atoms": 0.167}], "energy_above_that_mixture_meV_per_atom": 124}, "structure": {"cell": {"a": 4.829, "c": 7.842}, "sites": [["Ta", "2d", "1/3", "2/3", 0.0614], ["Cr", "2d", "1/3", "2/3", 0.4417], ["Fe", "1a", 0, 0, 0], ["Fe", "1b", 0, 0, 0.5], ["Fe", "6i", 0.1689, 0.8311, 0.7488]], "relaxed_in": "r²SCAN", "before_relaxation": {"source": "a guess, made by putting other elements into another crystal's structure, and relaxing or resizing it with learned potentials", "space_group": "P-3m1", "cell": {"a": 4.847, "c": 7.875}, "sites": [["Ta", "2d", "1/3", "2/3", 0.0586], ["Cr", "2d", "1/3", "2/3", 0.4441], ["Fe", "1a", 0, 0, 0], ["Fe", "1b", 0, 0, 0.5], ["Fe", "6i", 0.1688, 0.8312, 0.7512]]}}, "notes_on_the_results": {"notes": ["The relaxed crystal is itself among the listed phases, one built by analogy with a form of TaWFe₄."]}, "run_times": {"relaxation_and_ground_state": ["The learned potential PET-OMat, first guess at the structure, which DFT may not use (12 atoms): 13 s on 4 vCPUs (AMD EPYC).", "r²SCAN single point, 4 runs (12 atoms, spin-polarised): from 31 s (75 k-points) to 65 s (240 k-points, light settings) on 4 vCPUs (Intel Xeon), summing to 3.4 min.", "r²SCAN single point, 4 runs (12 atoms, 243 k-points, spin-polarised, light settings): 4.0 to 27 min each on 16 vCPUs, summing to 56 min.", "r²SCAN relaxation, 4 runs (12 atoms, spin-polarised): from 37 s (320 k-points, 6 steps) to 58 s (288 k-points, 7 steps) on 16 vCPUs (Intel Xeon), summing to 3.1 min.", "r²SCAN single point, 34 runs (12 atoms): from 14 s (243 k-points, light settings) to 52 s (243 k-points, spin-polarised, light settings) on 4 vCPUs (Intel Xeon), summing to 18 min.", "r²SCAN single point, 58 runs (12 atoms, spin-polarised): from 9 s to 3.6 min (both of those: 243 k-points, light settings) on 16 vCPUs, summing to 48 min.", "r²SCAN single point with band energies (12 atoms, 700 k-points, bands at 190 k-points, spin-polarised): 21 s on 16 vCPUs (AMD EPYC).", "r²SCAN single point with density of states (12 atoms, 144 k-points, 1,152-point k-mesh for the density of states, spin-polarised): 15 s on 16 vCPUs (Intel Xeon).", "r²SCAN+SOC single point with density of states (12 atoms, 144 k-points, 1,152-point k-mesh for the density of states): 64 s on 16 vCPUs (Intel Xeon).", "Together these used 31 vCPU-hours."]}}